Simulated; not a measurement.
{"formula": "La2Sc3Rh2", "space_group": "C2/m", "property": "Bader charges", "method": {"name": "r²SCAN, with Bader's analysis of the density", "program": "our DFT code", "known_error": "In our tests on over 100 crystals, our DFT code's and VASP's mean charges of an element differed by 0.01 e in the median, and by about 0.3 e at most, in perchlorates, where our DFT code's match a calculation with all the electrons."}, "notes": ["Sites are numbered by element in the order of the structure's list, and are given only where an element's atoms differ by 0.05 e or more.", "A Bader charge is not an oxidation state: in a salt it's usually smaller, and in an alloy it also counts how the atoms share the space.", "Our own script averages the atoms' charges, and gives any maximum of the density on a bond between two like atoms of a non-metal or metalloid to those atoms.", "Electrons between the atoms, as in an electride, count as an atom's unless the density has a maximum there."], "caution": "The crystal's structure or ground state is in some doubt; see the notes after the results.", "structure": {"cell": {"a": 12.036, "b": 3.715, "c": 8.702, "beta": 118.33}, "sites": [["La", "4i", 0.3434, 0, 0.2067], ["Sc", "2a", 0, 0, 0], ["Sc", "4i", 0.1255, 0, 0.4267], ["Rh", "4i", 0.3351, 0, 0.7574]], "relaxed_in": "r²SCAN", "starting_structure": "a calculated one from the Alexandria database"}, "values": {"mean_charges_e": {"La": 0.76, "Sc": 1.09, "Rh": -2.39}, "charges_of_unlike_sites_e": {"Sc1": 1.16, "Sc2": 1.05}, "mean_basin_volumes_Å3": {"La": 28.5, "Sc": 16.4, "Rh": 32.4}}, "ground_state": {"method": "r²SCAN", "program": "our DFT code", "energy_above_hull_meV_per_atom": 68, "magnetic_order": "ferromagnetic", "kind_of_order_is_decided_in_this_method": false}, "notes_on_the_results": {"notes": ["The remaining notes are on the crystal's structure and ground state.", "The magnetic order is undecided, since the lowest states are too close to rank with confidence. DFT often gives a metal weak moments that the real one lacks, so this one's may not be real."]}, "run_times": {"this_property": ["Our DFT code, r²SCAN single point with Bader charges (7 atoms, 525 k-points, spin-polarised): 66 s on 16 vCPUs (AMD EPYC)."]}}